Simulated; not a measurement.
{"formula": "Sr3Al2P4", "space_group": "Pnnm", "property": "electric field gradients and quadrupole couplings", "method": {"name": "r²SCAN+rVV10", "program": "dft", "known_error": "In our tests on 74 crystals, 83 quadrupole couplings of various elements lay typically 10% from the measured ones, and within 25% four times in five, though small ones can be far off."}, "notes": ["The gradients are for atoms at rest. Vzz is the tensor's principal value of largest size. A coupling is the size of eQVzz/h, for the isotope's tabulated quadrupole moment Q (Stone, IAEA, INDC(NDS)-0833, 2021). A site's number counts its element's sites in the structure's order."], "caution": "The crystal's structure or ground state is in some doubt; see the notes after the results.", "values": {"sites": {"Sr1": {"Vzz_1e21_V_per_m2": -4.73, "asymmetry": 0.2, "isotope": "87Sr", "quadrupole_coupling_size_MHz": 34.9, "highest_NQR_line_MHz": 5.8}, "Sr2": {"Vzz_1e21_V_per_m2": 6.42, "asymmetry": 0.46, "isotope": "87Sr", "quadrupole_coupling_size_MHz": 47.3, "highest_NQR_line_MHz": 7.75}, "Al": {"Vzz_1e21_V_per_m2": -1.03, "asymmetry": 0.59, "Vzz_axis": "at 36° to its shortest bond (to P)", "isotope": "27Al", "quadrupole_coupling_size_MHz": 3.65, "highest_NQR_line_MHz": 1.03}, "P1": {"Vzz_1e21_V_per_m2": -5.33, "asymmetry": 0.18}, "P2": {"Vzz_1e21_V_per_m2": 3.83, "asymmetry": 0.69}}}, "structure": {"cell": {"a": 6.997, "b": 15.766, "c": 4.081}, "sites": [["Sr", "2a", 0, 0, 0], ["Sr", "4g", 0.3006, 0.2038, 0], ["Al", "4g", 0.1176, 0.421, 0], ["P", "4g", 0.2203, 0.5649, 0], ["P", "4g", 0.2718, 0.8446, 0]], "relaxed_in": "r²SCAN+rVV10", "starting_structure": "a guess, made by putting other elements into another crystal's structure, and relaxing or resizing it with learned potentials"}, "ground_state": {"method": "r²SCAN+rVV10", "program": "dft", "energy_above_hull_meV_per_atom": 29, "magnetic_order": "none"}, "notes_on_the_results": {"notes": ["By Löwdin's projections, Al's p orbital along the axis of Vzz holds 0.63 electrons, and the two across it 0.57 each on average. These counts move charge from anions to cations, so they compare only between sites with like neighbours, and to about 0.03 electron. In our tests an imbalance of under 0.2 electron followed the gradient poorly.", "The remaining notes are on the crystal's structure and ground state.", "The crystal lies 29 meV per atom above another structure of this formula, one from the Materials Project in space group C2/c.", "At its size, the gap in r²SCAN+rVV10 is typically 20 to 40% too narrow, by our tests, and can be under half the real one."]}, "run_times": {"this_property": ["r²SCAN+rVV10 single point with electric field gradients (18 atoms, 100 k-points): 9 s on 16 vCPUs (AMD EPYC).", "r²SCAN+rVV10 single point (18 atoms, 100 k-points): 15 s on 16 vCPUs (AMD EPYC).", "Together these used 6.4 vCPU-minutes."]}}